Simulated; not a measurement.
{"formula": "Mg2BrCl3", "space_group": "R-3m", "property": "point defect", "of": {"defect": "Br on Cl's site"}, "method": {"name": "HSE06 supercell at one k-point, with the atoms held where r²SCAN+rVV10 left them after a search in PBEsol, and corrected for its size", "program": "VASP 6.6.1, with our DFT code for the band gap and the permittivities, and pydefect 0.10.1 for the correction", "known_error": "This sort of defect wasn't checked systematically, but donors' levels deeper than 0.1 eV were 0.3 eV from measured ones on average, and anion vacancies' 0.5 eV; it binds localised holes less deeply than our study in r²SCAN, by up to 2 eV in the widest gaps."}, "notes": ["Charges from +2 to −2 were calculated, in a supercell of 48 atoms whose images lie 10.4 Å apart. There, at one mean-value k-point, away from Γ, VASP relaxed 13 defect structures with PBEsol, and then, with r²SCAN+rVV10, the best at each charge that the defect held. A relaxation stops, often at its first step in the second functional, once it is predicted to gain under 4 meV more in the first or 8 meV in the second, and that gain is counted. One that runs out of steps may have up to 50 meV left. The size correction (after Kumagai and Oba) uses a static permittivity of 3.5 to 6.3 by axis.", "An electron that might trap itself beside it wasn't sought.", "The remaining notes are on the crystal's structure and ground state.", "The gap of a halide in r²SCAN+rVV10 is typically 25 to 35% too narrow, by our tests."], "caution": "Some of these results are doubtful; see the notes after them.", "values": {"stable_charges": null, "transition_levels": null}, "structure": {"cell": {"a": 7.346, "c": 18.01}, "sites": [["Mg", "3a", 0, 0, 0], ["Mg", "9e", 0.5, 0, 0], ["Br", "6c", 0, 0, 0.2459], ["Cl", "18h", 0.1657, 0.8343, 0.5921]], "relaxed_in": "r²SCAN+rVV10", "starting_structure": "a calculated one from the Alexandria database"}, "ground_state": {"method": "r²SCAN+rVV10", "program": "our DFT code", "energy_above_hull_meV_per_atom": 5, "magnetic_order": "none"}, "notes_on_the_results": {"notes": ["VASP then ran HSE06 on two of the defect's structures and on the perfect cell, with the atoms held. Those are the states that were stable in r²SCAN or might become so, and the hybrid hasn't tested any other charge. The valence-band top is the perfect cell's highest level, moved by r²SCAN's step from its k-point to the true top, and the gap of 6.5 eV is HSE06's by our DFT code.", "Its levels in HSE06 aren't settled, since the study in r²SCAN, with self-interaction taken out, traps a hole on it, and the hybrid binds it less than that study does, and by under 0.6 eV if at all, on a structure from that study.", "Counting from the valence-band top, the study from r²SCAN+rVV10's energies, in the same gap, has (+1/0) at 0.80 eV. That study's energy at a charge of +1 isn't plain r²SCAN's, whose self-interaction tends to spread a carrier. The trapped hole's energy is taken from its orbital, as calculated in the same structure without that carrier.", "These further numbers aren't settled. By HSE06's own states, at +1 and 0, (+1/0) lies 0.03 eV inside the valence band, and the charge is 0 throughout the gap."]}, "run_times": {"this_property": ["Our DFT code, r²SCAN single point, 2 runs (12 atoms): 6 s (3×3×3 k-mesh) and 7 s (5×5×5 k-mesh) on 4 vCPUs.", "Our DFT code, r²SCAN single point with band energies, 3 runs (12 atoms): from 6 s (3×3×3 k-mesh, bands at 3 k-points) to 8 s (4×4×4 k-mesh, bands at 4 k-points) on 4 vCPUs, summing to 22 s.", "Our DFT code, HSE06 single point (12 atoms, 25 k-points): 17 s on 16 vCPUs (Intel Xeon).", "Our DFT code, r²SCAN DFPT Γ-point phonons, permittivity and Born charges with their ground state (12 atoms, 3×3×3 k-mesh, further k-points of its own for the field's response): 21 s on 16 vCPUs (Intel Xeon).", "pydefect, finite-size charge corrections, 20 runs: 1 to 4 s each on 4 vCPUs, summing to 46 s.", "Its runs, timed or not, include those on the perfect crystal, and the semilocal search for the defect's structures."]}}